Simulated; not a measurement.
{"formula": "Li4Ca3Cr2N6", "space_group": "C2/m", "property": "magnetic ground state among collinear orders", "method": {"name": "r²SCAN", "program": "dft", "known_error": "On metals of V to Ni other than oxides and halides in our tests, it told rightly whether a magnet has a net moment or is an antiferromagnet in 82 of 96, made strong magnets' net moments 14% too large on average, and gave moments to 13 of 22 that have no magnetic order. Its competing phases and elements may have used any of our builds. Put on one zero, their energies agreed within 0.13 meV per atom in nine of ten, but about one magnetic run in fifty ended in another state."}, "notes": ["The moments are spins alone, and a site's is that within a sphere whose radius is about 0.4 of its atom's shortest bond.", "Plain r²SCAN's moments in the antiferromagnetic metals that we tested were about right where the measured ones are large, but 1 to 2 μB too high where those are about 2 μB or less. Plain r²SCAN also gives moments, small or large, to many metals that have no magnetic order.", "r²SCAN puts the magnetic metals Cr, Fe and Co too low in energy beside many of their compounds, so this crystal's energy above the hull may be too high."], "caution": "Some of these results are doubtful; see the notes after them.", "structure": {"cell": {"a": 5.851, "b": 9.787, "c": 6.029, "beta": 90.48}, "sites": [["Li", "8j", 0.1388, 0.3282, 0.8724], ["Ca", "2a", 0, 0, 0], ["Ca", "4h", 0, 0.1768, 0.5], ["Cr", "4i", 0.3878, 0, 0.6631], ["N", "4i", 0.2857, 0, 0.355], ["N", "8j", 0.217, 0.3488, 0.2069]], "relaxed_in": "r²SCAN", "starting_structure": "a calculated one from the Open Quantum Materials Database"}, "values": {"magnetic_order": "antiferromagnetic", "kind_of_order_is_decided_in_this_method": true, "net_moment_μB_per_formula_unit": 0.0, "site_moments_μB": {"Cr": [0.99, -0.99]}, "list_of_orders": [{"order": "the ground state's order (spins opposed in all of the Cr–Cr pairs at 2.35 Å, all at 4.26 Å, all at 4.94 Å and all at 5.50 Å)", "energy_meV_per_magnetic_atom": -84}, {"order": "spins opposed in all of the Cr–Cr pairs at 2.35 Å, none at 4.26 Å, all at 4.94 Å and all at 5.50 Å", "energy_meV_per_magnetic_atom": -83}, {"order": "spins opposed in all of the Cr–Cr pairs at 2.35 Å, all at 4.26 Å, all at 4.94 Å and none at 5.50 Å", "energy_meV_per_magnetic_atom": -80}, {"order": "spins opposed in all of the Cr–Cr pairs at 2.35 Å, all at 4.26 Å, none at 4.94 Å and half at 5.50 Å", "energy_meV_per_magnetic_atom": -77}, {"order": "parallel spins (0.7 μB on Cr)", "energy_meV_per_magnetic_atom": 0}]}, "ground_state": {"method": "r²SCAN", "program": "dft", "energy_above_hull_meV_per_atom": 3}, "notes_on_the_results": {"notes": ["By their coarse meshes of k-points, the list's energies can be several meV off.", "Spins are opposed in all of the Cr–Cr pairs at 2.37 Å. The spins form alternating (001) layers, 2.0 to 4.1 Å apart.", "This is the lowest state found from 18 collinear starts. The list's distances and energies, per Cr, are from rougher runs with fewer k-points, on the structure relaxed from parallel spins. With the two compared states relaxed and with the full k-points, this state lies 89 meV per Cr below parallel spins. The list leaves out further states, from −76 up.", "The ground state's bands, in r²SCAN, touch or overlap only slightly, and that functional can close a real gap."]}}